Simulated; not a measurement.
{"formula": "Sr2Ca3Ag2", "space_group": "C2/m", "property": "electric field gradients and quadrupole couplings", "method": {"name": "r²SCAN", "program": "dft", "known_error": "In our tests on 74 crystals, 83 quadrupole couplings of various elements lay typically 10% from the measured ones, and within 25% four times in five, though small ones can be far off."}, "notes": ["The gradients are for atoms at rest. Vzz is the tensor's principal value of largest size. A coupling is the size of eQVzz/h, for the isotope's tabulated quadrupole moment Q (Stone, IAEA, INDC(NDS)-0833, 2021). A site's number counts its element's sites in the structure's order."], "caution": "Some of these results are doubtful; see the notes after them.", "values": {"sites": {"Sr": {"Vzz_1e21_V_per_m2": 2.36, "asymmetry": 0.85, "isotope": "87Sr", "quadrupole_coupling_size_MHz": 17.4, "highest_NQR_line_MHz": 2.72}, "Ca1": {"Vzz_1e21_V_per_m2": 1.74, "asymmetry": 0.25, "Vzz_axis": "at 87° to its shortest bond (to Ag)", "isotope": "43Ca", "quadrupole_coupling_size_MHz": 1.72, "highest_NQR_line_MHz": 0.366}, "Ca2": {"Vzz_1e21_V_per_m2": 0.75, "asymmetry": 0.52, "Vzz_axis": "at 77° to its shortest bond (to Ag)", "isotope": "43Ca", "quadrupole_coupling_size_MHz": 0.736, "highest_NQR_line_MHz": 0.153}, "Ag": {"Vzz_1e21_V_per_m2": 3.35, "asymmetry": 0.29}}}, "structure": {"cell": {"a": 13.303, "b": 4.312, "c": 9.798, "beta": 115.07}, "sites": [["Sr", "4i", 0.3414, 0, 0.1994], ["Ca", "2a", 0, 0, 0], ["Ca", "4i", 0.1244, 0, 0.4332], ["Ag", "4i", 0.3401, 0, 0.7732]], "relaxed_in": "r²SCAN", "starting_structure": "a calculated one from the Alexandria database"}, "ground_state": {"method": "r²SCAN", "program": "dft", "energy_above_hull_meV_per_atom": 18, "magnetic_order": "none"}, "notes_on_the_results": {"notes": ["At Sr and Ag, a coarser mesh of k-points may change the gradient by up to a quarter, or by 0.04 × 10²¹ V/m² where it is small.", "Where the asymmetry is near 1, Vzz's sign and axis say little."]}, "run_times": {"this_property": ["r²SCAN single point with electric field gradients, 2 runs (7 atoms): 13 s (735 k-points) and 28 s (1,701 k-points) on 16 vCPUs (AMD EPYC)."]}}